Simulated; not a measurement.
{"formula": "MnNi4Ga3", "space_group": "R-3m", "property": "surface energy and work function", "of": {"face": "(0 0 0 1)", "termination": "half a plane of Ga, with Ni at 0.78 Å beneath it as cut"}, "method": {"name": "r²SCAN on a slab", "program": "dft", "known_error": "In our r²SCAN tests on four faces of Fe and Ni, work functions were 0.25 to 1.0 eV too low, and Fe's mean surface energy matched measurement; other magnets' are untested."}, "notes": ["The slab was started in the crystal's magnetic order, and no other was tried at the face.", "The surface stress is rough: in our test on one face of a metal, it went from 0.8 to 1.9 N/m with the mesh and the thickness.", "The moments are sizes, for each element's outermost atoms, however deep those lie. Each is within a sphere whose radius is about 0.4 of its atom's shortest bond, so a change in that bond at the face changes the value by that alone.", "The cut leaves half of one plane on each side, and a face that ends in a whole plane can have very different values.", "The cut breaks 41.8 Ni–Ga (2.45 to 2.52 Å) and 20.9 Ni–Ni (2.82 Å) bonds per nm², for the two new faces together.", "The slab is bare and stoichiometric. A learned potential (PET-OMat) chose its cut and starting positions, from which r²SCAN relaxed it. A reconstruction may have been missed, and no other thickness was tried.", "The remaining notes are on the crystal's structure and ground state.", "r²SCAN can give a metal moments that are too large, or that the real one lacks, and can choose the wrong order."], "values": {"surface_energy_J_per_m2": 1.75, "work_function_eV": 4.64, "tensile_surface_stress_averaged_over_directions_N_per_m": 1.8, "outer_atoms_move_out_from_slab_middle_A": {"Ga": -0.08}, "moment_within_spheres_of_topmost_atoms_μB": {"Ni": 0.27, "Mn": 3.58}, "their_moment_within_spheres_in_the_crystal_μB": {"Ni": 0.07, "Mn": 3.7}}, "structure": {"cell": {"a": 4.072, "c": 20.029}, "sites": [["Mn", "3a", 0, 0, 0], ["Ni", "6c", 0, 0, 0.1276], ["Ni", "6c", 0, 0, 0.3776], ["Ga", "3b", 0, 0, 0.5], ["Ga", "6c", 0, 0, 0.2536]], "relaxed_in": "r²SCAN", "starting_structure": "a calculated one from the Alexandria database", "slab": {"atoms": 32, "thickness_A": 13.4, "surface_cell": {"a": 4.07, "b": 7.05, "gamma": 90.0}}}, "ground_state": {"method": "r²SCAN", "program": "dft", "energy_above_hull_meV_per_atom": 26, "magnetic_order": "ferromagnetic"}, "notes_on_the_results": {"notes": ["Another cut of this face gives 1.55 J/m², as the mean of its two sides.", "Another cut of this face gives 1.53 J/m², as the mean of its two sides."]}, "run_times": {"this_property": ["The learned potential PET-OMat, first guess at the structure, which DFT may not use (8 atoms): 9 s on 4 vCPUs (AMD EPYC).", "The learned potential PET-OMat, screening and relaxations of candidate slabs, 3 runs (at most 96 atoms): from 33 s (1 face) to 3.6 min (15 faces) on 16 vCPUs, summing to 4.7 min.", "r²SCAN relaxation in a fixed cell, 8 runs (spin-polarised, cell with vacuum): from 26 s (16 atoms, 81 k-points, 4 steps) to 7.5 min (48 atoms, 30 k-points, 5 steps) on 16 vCPUs, summing to 29 min.", "r²SCAN single point (48 atoms, 70 k-points, spin-polarised, cell with vacuum): 8 s on one H100 GPU.", "r²SCAN single point, 12 runs (spin-polarised): from 40 s (16 atoms, 196 k-points, cell with vacuum) to 21 min (48 atoms, 56 k-points, cell with vacuum) on 16 vCPUs, summing to 57 min.", "Together these used 24 vCPU-hours and 8 s of an H100.", "These runs were for 8 cuts of its faces together."]}}